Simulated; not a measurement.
{"series": "Ions by the loss of Cp from MoCpMeₙ, in the gas", "what_changes": "the number of Me ligands, n", "about": "These values are gathered from the members' own records, and the series may have further members that aren't given here. A pair of members is compared in the methods that have both. The methods disagree on it if two put it in opposite orders, each by more than any stated margin, and it's otherwise too close to tell if one is within that margin. Signs are counted likewise. A percentage is null where the mean size is within the margin. Agreement between methods doesn't show that they're right.", "quantities": [{"quantity": "the threshold at 0 K of dissociative attachment, with the electron on what is lost, in eV", "methods_and_checks": ["A threshold is the least energy that an electron has to bring for the parts at rest, with no barrier or resonance calculated, and a negative one means that the step gives out energy. Single points in PySCF, in a triple-zeta basis with diffuse functions (quadruple zeta for CCSD(T)), on ωB97X-D3(BJ) structures, with a shared spin–orbit shift and, unless the value is vertical, zero-point energy. A member may never have been made. Each ion has the lowest form that any start reached. Other isomers weren't searched for, and may lie lower. Thresholds of attachment aren't checked against measurements."], "members": [{"member": "e⁻ + MoCp → Mo + Cp⁻", "ωB97M-V": 0.59, "PBE0-D3(BJ)": 0.47, "r²SCAN-D4": 0.41, "B2GP-PLYP-D3(BJ)": 0.65, "CCSD(T)": 0.54}, {"member": "e⁻ + MoCpMe → MoMe + Cp⁻", "ωB97M-V": 1.55, "PBE0-D3(BJ)": 1.41, "r²SCAN-D4": 1.29, "B2GP-PLYP-D3(BJ)": 1.7, "CCSD(T)": 1.66}, {"member": "e⁻ + MoCpMe2 → MoMe2 + Cp⁻", "note": "The doublet of MoCpMe2 lies too close to its quartet to be sure of its spin. ", "ωB97M-V": 1.56, "PBE0-D3(BJ)": 1.45, "r²SCAN-D4": 1.33, "B2GP-PLYP-D3(BJ)": 1.62, "CCSD(T)": 1.66}], "agreement": {"margin": 0.05, "all methods": {"on_each_member's_sign": {"agree": 3, "disagree": 0}, "on_each_pair's_order": {"agree": 2, "disagree": 0, "too_close_to_tell": 1}}, "PBE0-D3(BJ) against ωB97M-V": {"on_each_member's_sign": {"agree": 3, "disagree": 0}, "on_each_pair's_order": {"agree": 2, "disagree": 0, "too_close_to_tell": 1}, "mean_difference": -0.123, "mean_absolute_difference_as_percent_of_the_mean_size": 10.0, "mean_absolute_difference_in_changes_between_members_as_percent_of_their_mean_size": 3.1}, "r²SCAN-D4 against ωB97M-V": {"on_each_member's_sign": {"agree": 3, "disagree": 0}, "on_each_pair's_order": {"agree": 2, "disagree": 0, "too_close_to_tell": 1}, "mean_difference": -0.223, "mean_absolute_difference_as_percent_of_the_mean_size": 18.1, "mean_absolute_difference_in_changes_between_members_as_percent_of_their_mean_size": 8.2}, "B2GP-PLYP-D3(BJ) against ωB97M-V": {"on_each_member's_sign": {"agree": 3, "disagree": 0}, "on_each_pair's_order": {"agree": 2, "disagree": 0, "too_close_to_tell": 1}, "mean_difference": 0.09, "mean_absolute_difference_as_percent_of_the_mean_size": 7.3, "mean_absolute_difference_in_changes_between_members_as_percent_of_their_mean_size": 9.3}, "CCSD(T) against ωB97M-V": {"on_each_member's_sign": {"agree": 3, "disagree": 0}, "on_each_pair's_order": {"agree": 2, "disagree": 0, "too_close_to_tell": 1}, "mean_difference": 0.0533, "mean_absolute_difference_as_percent_of_the_mean_size": 7.0, "mean_absolute_difference_in_changes_between_members_as_percent_of_their_mean_size": 16.5}}}, {"quantity": "the threshold at 0 K of dissociative ionisation, in eV", "methods_and_checks": ["A threshold is the least energy that an electron has to bring for the parts at rest, with no barrier or resonance calculated, and a negative one means that the step gives out energy. Single points in PySCF, in a triple-zeta basis with diffuse functions (quadruple zeta for CCSD(T)), on ωB97X-D3(BJ) structures, with a shared spin–orbit shift and, unless the value is vertical, zero-point energy. A member may never have been made. Each ion has the lowest form that any start reached. Other isomers weren't searched for, and may lie lower. The check that follows covers only the members that are marked as within it. On 16 measured thresholds of dissociative ionisation (of halomethanes, three hydrides and three carbonyls), ωB97M-V is off by a mean of 0.25 eV (2.1%), which passes the limit of 3% that was set beforehand, as do its trends."], "members": [{"member": "e⁻ + MoCp → Mo⁺ + Cp + 2 e⁻", "ωB97M-V": 9.29, "PBE0-D3(BJ)": 9.4, "r²SCAN-D4": 9.57, "B2GP-PLYP-D3(BJ)": 9.45, "CCSD(T)": 9.44}, {"member": "e⁻ + MoCpMe → MoMe⁺ + Cp + 2 e⁻", "note": "CCSD(T) is unsure, since its triples move it by 0.65 eV for this value.", "ωB97M-V": 10.49, "PBE0-D3(BJ)": 10.49, "r²SCAN-D4": 10.52, "B2GP-PLYP-D3(BJ)": 10.79, "CCSD(T)": 10.84}, {"member": "e⁻ + MoCpMe2 → MoMe2⁺ + Cp + 2 e⁻", "note": "The doublet of MoCpMe2 lies too close to its quartet to be sure of its spin. ", "ωB97M-V": 10.65, "PBE0-D3(BJ)": 10.59, "r²SCAN-D4": 10.55, "B2GP-PLYP-D3(BJ)": 10.83, "CCSD(T)": 10.96}], "agreement": {"margin": 0.05, "all methods": {"on_each_member's_sign": {"agree": 3, "disagree": 0}, "on_each_pair's_order": {"agree": 2, "disagree": 0, "too_close_to_tell": 1}}, "PBE0-D3(BJ) against ωB97M-V": {"on_each_member's_sign": {"agree": 3, "disagree": 0}, "on_each_pair's_order": {"agree": 3, "disagree": 0}, "mean_difference": 0.0167, "mean_absolute_difference_as_percent_of_the_mean_size": 0.6, "mean_absolute_difference_in_changes_between_members_as_percent_of_their_mean_size": 12.5}, "r²SCAN-D4 against ωB97M-V": {"on_each_member's_sign": {"agree": 3, "disagree": 0}, "on_each_pair's_order": {"agree": 2, "disagree": 0, "too_close_to_tell": 1}, "mean_difference": 0.07, "mean_absolute_difference_as_percent_of_the_mean_size": 1.3, "mean_absolute_difference_in_changes_between_members_as_percent_of_their_mean_size": 27.9}, "B2GP-PLYP-D3(BJ) against ωB97M-V": {"on_each_member's_sign": {"agree": 3, "disagree": 0}, "on_each_pair's_order": {"agree": 2, "disagree": 0, "too_close_to_tell": 1}, "mean_difference": 0.213, "mean_absolute_difference_as_percent_of_the_mean_size": 2.1, "mean_absolute_difference_in_changes_between_members_as_percent_of_their_mean_size": 10.3}, "CCSD(T) against ωB97M-V": {"on_each_member's_sign": {"agree": 3, "disagree": 0}, "on_each_pair's_order": {"agree": 3, "disagree": 0}, "mean_difference": 0.27, "mean_absolute_difference_as_percent_of_the_mean_size": 2.7, "mean_absolute_difference_in_changes_between_members_as_percent_of_their_mean_size": 14.7}}}, {"quantity": "the threshold at 0 K of dissociative attachment, with the electron on what remains, in eV", "methods_and_checks": ["A threshold is the least energy that an electron has to bring for the parts at rest, with no barrier or resonance calculated, and a negative one means that the step gives out energy. Single points in PySCF, in a triple-zeta basis with diffuse functions (quadruple zeta for CCSD(T)), on ωB97X-D3(BJ) structures, with a shared spin–orbit shift and, unless the value is vertical, zero-point energy. A member may never have been made. Each ion has the lowest form that any start reached. Other isomers weren't searched for, and may lie lower. Thresholds of attachment aren't checked against measurements."], "members": [{"member": "e⁻ + MoCp → Mo⁻ + Cp", "ωB97M-V": 1.76, "PBE0-D3(BJ)": 1.86, "r²SCAN-D4": 1.77, "B2GP-PLYP-D3(BJ)": 1.92, "CCSD(T)": 1.66}, {"member": "e⁻ + MoCpMe → MoMe⁻ + Cp", "note": "In the reference determinant of B2GP-PLYP-D3(BJ), MoMe⁻ is a mixture of spins (⟨S²⟩ is 6.60, against 6.00 for a pure quintet), which makes B2GP-PLYP-D3(BJ) less sure.", "ωB97M-V": 2.75, "PBE0-D3(BJ)": 2.79, "r²SCAN-D4": 2.62, "B2GP-PLYP-D3(BJ)": 3.09, "CCSD(T)": 2.85}, {"member": "e⁻ + MoCpMe2 → MoMe2⁻ + Cp", "note": "The methods disagree on the spin of MoMe2⁻: the quartet is lower in ωB97M-V, by up to 0.02 eV. The relaxed MoMe2⁻ is taken as the sextet in every method. The doublet of MoCpMe2 lies too close to its quartet to be sure of its spin. Its own record has more doubts.", "ωB97M-V": 2.81, "PBE0-D3(BJ)": 2.72, "r²SCAN-D4": 2.65, "B2GP-PLYP-D3(BJ)": 2.98, "CCSD(T)": 2.82}], "agreement": {"margin": 0.05, "all methods": {"on_each_member's_sign": {"agree": 3, "disagree": 0}, "on_each_pair's_order": {"agree": 2, "disagree": 1}}, "PBE0-D3(BJ) against ωB97M-V": {"on_each_member's_sign": {"agree": 3, "disagree": 0}, "on_each_pair's_order": {"agree": 2, "disagree": 1}, "mean_difference": 0.0167, "mean_absolute_difference_as_percent_of_the_mean_size": 3.1, "mean_absolute_difference_in_changes_between_members_as_percent_of_their_mean_size": 18.1}, "r²SCAN-D4 against ωB97M-V": {"on_each_member's_sign": {"agree": 3, "disagree": 0}, "on_each_pair's_order": {"agree": 2, "disagree": 0, "too_close_to_tell": 1}, "mean_difference": -0.0933, "mean_absolute_difference_as_percent_of_the_mean_size": 4.1, "mean_absolute_difference_in_changes_between_members_as_percent_of_their_mean_size": 16.2}, "B2GP-PLYP-D3(BJ) against ωB97M-V": {"on_each_member's_sign": {"agree": 3, "disagree": 0}, "on_each_pair's_order": {"agree": 2, "disagree": 1}, "mean_difference": 0.223, "mean_absolute_difference_as_percent_of_the_mean_size": 9.2, "mean_absolute_difference_in_changes_between_members_as_percent_of_their_mean_size": 17.1}, "CCSD(T) against ωB97M-V": {"on_each_member's_sign": {"agree": 3, "disagree": 0}, "on_each_pair's_order": {"agree": 2, "disagree": 0, "too_close_to_tell": 1}, "mean_difference": 0.00333, "mean_absolute_difference_as_percent_of_the_mean_size": 2.9, "mean_absolute_difference_in_changes_between_members_as_percent_of_their_mean_size": 19.0}}}]}